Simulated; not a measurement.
{"formula": "Ba2BiFeS5", "space_group": "Pnma", "property": "a calculation that gave no result", "of": {"calculation": "magnetocrystalline anisotropy", "settings": {"functional": "r2SCAN", "self-consistent": false}}, "method": {"name": "magnetocrystalline anisotropy, for the crystal as relaxed in r²SCAN+rVV10", "program": "dft"}, "notes": ["The remaining notes are on the crystal's structure and ground state.", "Without a U, the gap in r²SCAN+rVV10 of a compound with moments on an open d shell can be several times too narrow.", "r²SCAN+rVV10 can choose the wrong magnetic order, or give one to a crystal that really has none."], "structure": {"cell": {"a": 12.099, "b": 8.896, "c": 8.831}, "sites": [["Ba", "8d", 0.1773, 0.0098, 0.1138], ["Bi", "4c", 0.4855, 0.25, 0.9625], ["Fe", "4c", 0.4048, 0.25, 0.3265], ["S", "4c", 0.0043, 0.25, 0.9651], ["S", "4c", 0.2243, 0.25, 0.3819], ["S", "4c", 0.2857, 0.25, 0.8695], ["S", "8d", 0.0549, 0.5466, 0.6809]], "relaxed_in": "r²SCAN+rVV10", "starting_structure": "a measured one from the Crystallography Open Database"}, "ground_state": {"method": "r²SCAN+rVV10", "program": "dft", "energy_above_hull_meV_per_atom": 0, "magnetic_order": "antiferromagnetic"}, "notes_on_the_results": {"notes": ["The anisotropy is not settled, since the spins' response to spin–orbit coupling comes out unstable. An unstable response may be the method's fault, or the calculated collinear order may be no minimum."]}, "run_times": {"this_calculation": ["r²SCAN single point with force-theorem magnetic anisotropy, stopped by an error, 3 runs (72 atoms, 9 k-points, spin-polarised): 9.0 to 18 min each on 16 vCPUs (AMD EPYC), summing to 36 min."]}}